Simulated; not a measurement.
{"material": "amorphous Si₆₅Al₂₃Ca₁₂ oxynitride with 36% N", "family": "silicate glasses and oxynitrides", "design": {"base": "Si", "second": "Ca", "second_percent": 12, "third": "Al", "third_percent": 23, "fourth": null, "fourth_percent": 0, "nitrogen": 36}, "nominal_atomic_percent": {"Al": 9.22, "Ca": 4.81, "N": 21.58, "O": 38.36, "Si": 26.04}, "method": "One cell of this glass, which learned potentials quenched from the melt and DFT then relaxed. One cell's values scatter about the glass's. Springs kept the hot anions from pairing. So fast a quench leaves more disorder than a real glass has, and the composition may really crystallise or unmix. VASP then calculated the cells in r²SCAN+rVV10 at one k-point, without spin. A cell counts as relaxed if no force is over 0.15 eV/Å. A learned potential proposes how the ions follow a strain or a field, and directions in which it slides are pinned. That can leave one cell's modulus a fifth too high. The moduli are Voigt's averages, an upper bound. Neighbours are counted within 1.32 times the cation's usual distance to its three nearest anions, and their means are over the cations. The mean bond length averages each kind of bond's median. The formation energy is from the elements' crystals and molecules, whose runs had their own cutoff and k-meshes, with no correction. The electrons' responses are plain r²SCAN's. The spectrum is of independent electrons on a finer mesh, with the empty bands raised by HSE06's shift. Tauc's line is fitted where α is 30,000 to 200,000 per cm, and no gap is given where it ends well below the cells' lowest transitions. The index is at 633 nm, from ε∞ in a finite field, with that spectrum's dispersion.", "check_against_measurements": {"summary": "Against measurements on dense films and bulk glasses of oxides and oxynitrides, this method's mean error, and its root-mean-square error in a change, were: density 1% low and 5% (45 cases); Young's modulus 18% low and 21% (29 cases); index 1% high and 3% (34 cases); dielectric constant κ 3% low and 37% (76 cases); Tauc gap 13% low and 23% (31 cases, and 1 with no value). Over amorphous materials of all sorts, they were 1% high and 2% for 50 bond lengths, and 1% high and 13% for 53 coordination numbers. No formation energy or thermal conductivity was compared.", "properties": {"density": {"bar": "met", "least_change_taken_as_resolved": "12%"}, "Young's modulus": {"bar": "missed, with an error in a change of 21% (23% among films), against a bar of 11% and 64% for predicting no change", "least_change_taken_as_resolved": "26%"}, "refractive index": {"bar": "missed, with an error in a change of 4.1% among films, against a bar of 3.5% and 19% for predicting no change", "least_change_taken_as_resolved": "7%"}, "dielectric constant κ": {"bar": "missed, with an error in a change of 37% (45% among films), against a bar of 15% and 90% for predicting no change", "least_change_taken_as_resolved": "57%"}, "Tauc gap": {"bar": "missed, with an error in a change of 23%, against a bar of 9% and 39% for predicting no change", "least_change_taken_as_resolved": "26%"}, "mean bond length": {"bar": "missed, with an error in a change of 2.7% among films, against a bar of 2% and 22% for predicting no change", "least_change_taken_as_resolved": "4%"}, "mean coordination number": {"bar": "missed, with an error in a change of 13% (15% among films), against a bar of 10% and 69% for predicting no change", "least_change_taken_as_resolved": "17%"}}}, "atoms_in_the_cell": {"Al": 9, "Ca": 5, "N": 21, "O": 37, "Si": 25}, "density_g_per_cm3": 2.789, "youngs_modulus_gpa": 130.609, "mean_coordination": 4.282, "mean_bond_length_angstrom": 1.855, "formation_energy_ev_per_atom": -2.334, "bulk_modulus_gpa": 93.14, "shear_modulus_gpa": 51.572, "failures": [], "structure_from_the_learned_potential": {"cubic_cell_side_angstrom": 10.664, "positions_angstrom": {"Al": [[10.176, 9.487, 8.09], [2.548, 6.116, 7.549], [4.182, 4.185, 7.588], [4.021, 8.099, 9.361], [3.32, 4.24, 10.416], [6.94, 8.624, 4.396], [3.258, 1.912, 3.905], [0.975, 4.172, 9.405], [9.858, 1.102, 1.666]], "Ca": [[1.284, 9.646, 0.528], [3.862, 4.872, 2.968], [8.276, 3.236, 9.681], [5.437, 6.629, 5.968], [8.595, 1.487, 4.871]], "N": [[4.868, 1.078, 4.757], [2.637, 3.488, 4.416], [9.464, 0.57, 7.617], [10.261, 3.438, 8.323], [3.165, 7.791, 7.775], [9.764, 8.182, 6.744], [2.747, 4.791, 8.774], [9.68, 9.829, 1.722], [1.651, 8.848, 5.567], [5.802, 7.404, 9.498], [5.732, 1.082, 0.776], [4.87, 9.765, 9.601], [3.494, 2.173, 2.053], [1.579, 1.69, 7.458], [3.549, 10.392, 6.756], [1.804, 3.253, 0.052], [3.571, 5.348, 6.254], [6.76, 3.118, 5.242], [4.457, 2.408, 7.128], [10.222, 7.723, 3.895], [7.414, 9.605, 0.093]], "O": [[1.243, 9.606, 8.166], [10.627, 5.647, 9.86], [4.206, 9.716, 1.59], [0.874, 1.116, 1.316], [10.486, 5.007, 3.125], [5.645, 5.394, 4.129], [6.901, 0.974, 6.587], [10.106, 2.804, 5.992], [8.513, 1.495, 0.59], [1.64, 9.256, 2.71], [10.324, 10.086, 4.573], [3.602, 7.321, 2.482], [1.821, 6.07, 4.248], [8.082, 9.744, 3.798], [7.412, 6.828, 7.555], [7.325, 9.525, 8.162], [7.905, 5.508, 9.711], [5.856, 3.317, 2.569], [9.935, 9.175, 9.811], [9.527, 2.453, 2.794], [8.005, 4.53, 3.351], [2.762, 7.928, 10.633], [3.771, 9.36, 4.161], [9.115, 4.501, 0.969], [1.039, 5.021, 6.489], [8.957, 7.305, 0.679], [1.098, 6.812, 1.767], [7.68, 7.239, 5.139], [2.983, 0.667, 10.645], [9.184, 5.415, 6.425], [4.88, 3.52, 0.11], [2.095, 0.693, 4.343], [5.918, 8.258, 3.069], [7.227, 1.246, 9.173], [3.268, 5.528, 0.895], [5.72, 4.957, 8.194], [5.792, 9.13, 5.642]], "Si": [[2.383, 9.141, 7.115], [2.293, 4.794, 5.283], [3.103, 1.357, 7.084], [8.962, 8.947, 0.422], [4.454, 10.659, 0.289], [10.618, 1.914, 7.426], [9.581, 9.27, 3.315], [4.612, 10.215, 5.408], [7.215, 0.65, 0.094], [4.437, 8.667, 2.756], [0.557, 6.444, 3.279], [6.649, 6.128, 8.809], [2.235, 1.908, 0.889], [6.547, 4.095, 3.918], [8.589, 6.951, 6.44], [9.307, 4.074, 2.572], [5.708, 2.029, 5.918], [0.008, 8.588, 5.362], [10.25, 4.269, 6.776], [5.034, 2.533, 1.401], [6.393, 9.015, 9.471], [2.047, 9.79, 4.125], [2.626, 6.938, 1.226], [7.744, 0.411, 7.844], [9.257, 5.857, 10.659]]}}, "structure_relaxed_by_dft": {"cubic_cell_side_angstrom": 10.655, "positions_angstrom": {"Al": [[10.171, 9.479, 8.086], [2.529, 6.102, 7.541], [4.183, 4.185, 7.587], [4.012, 8.096, 9.351], [3.315, 4.23, 10.409], [6.934, 8.613, 4.388], [3.257, 1.911, 3.903], [0.975, 4.179, 9.399], [9.843, 1.102, 1.677]], "Ca": [[1.279, 9.641, 0.503], [3.858, 4.867, 2.968], [8.256, 3.233, 9.673], [5.428, 6.639, 5.978], [8.583, 1.481, 4.873]], "N": [[4.864, 1.083, 4.747], [2.645, 3.486, 4.421], [9.458, 0.571, 7.609], [10.247, 3.437, 8.311], [3.165, 7.775, 7.761], [9.762, 8.176, 6.739], [2.744, 4.775, 8.764], [9.67, 9.816, 1.719], [1.658, 8.831, 5.547], [5.79, 7.399, 9.48], [5.725, 1.083, 0.782], [4.862, 9.763, 9.587], [3.484, 2.183, 2.056], [1.588, 1.702, 7.472], [3.54, 10.386, 6.741], [1.788, 3.253, 0.059], [3.575, 5.347, 6.254], [6.765, 3.117, 5.234], [4.455, 2.41, 7.124], [10.213, 7.712, 3.889], [7.4, 9.593, 0.094]], "O": [[1.246, 9.594, 8.148], [10.615, 5.654, 9.837], [4.202, 9.714, 1.588], [0.864, 1.106, 1.32], [10.485, 4.986, 3.145], [5.629, 5.402, 4.136], [6.898, 0.977, 6.578], [10.115, 2.801, 5.977], [8.509, 1.491, 0.589], [1.644, 9.239, 2.684], [10.328, 10.079, 4.563], [3.595, 7.314, 2.479], [1.826, 6.068, 4.247], [8.079, 9.746, 3.811], [7.436, 6.816, 7.572], [7.32, 9.511, 8.147], [7.886, 5.491, 9.727], [5.844, 3.32, 2.581], [9.923, 9.159, 9.802], [9.509, 2.449, 2.806], [7.993, 4.547, 3.335], [2.757, 7.926, 10.624], [3.771, 9.35, 4.15], [9.13, 4.486, 0.97], [1.047, 5.032, 6.496], [8.943, 7.295, 0.688], [1.089, 6.792, 1.765], [7.666, 7.233, 5.142], [2.972, 0.673, 10.641], [9.185, 5.41, 6.387], [4.877, 3.516, 0.111], [2.098, 0.686, 4.314], [5.922, 8.252, 3.053], [7.214, 1.24, 9.166], [3.26, 5.519, 0.892], [5.72, 4.95, 8.18], [5.785, 9.123, 5.631]], "Si": [[2.387, 9.124, 7.099], [2.301, 4.798, 5.285], [3.111, 1.354, 7.101], [8.946, 8.937, 0.425], [4.447, 0.001, 0.284], [10.616, 1.911, 7.42], [9.573, 9.256, 3.309], [4.607, 10.212, 5.398], [7.205, 0.647, 0.1], [4.436, 8.66, 2.748], [0.554, 6.433, 3.283], [6.643, 6.119, 8.81], [2.222, 1.913, 0.898], [6.542, 4.108, 3.918], [8.588, 6.947, 6.436], [9.301, 4.069, 2.577], [5.703, 2.036, 5.909], [0.012, 8.575, 5.357], [10.244, 4.267, 6.769], [5.027, 2.532, 1.408], [6.381, 9.009, 9.455], [2.044, 9.772, 4.106], [2.616, 6.929, 1.223], [7.74, 0.408, 7.834], [9.251, 5.849, 10.654]]}}, "run_times": ["melt and quench on the learned potential PET-MAD-S 1.6 (with VASP's single points, to correct its pressure), 6 runs (97 to 98 atoms): 6,824 to 7,928 s each on 4 vCPUs (AMD EPYC).", "r²SCAN+rVV10 relaxation in VASP, 6 runs (97 to 98 atoms): 292 to 750 s each on 16 vCPUs (AMD EPYC).", "r²SCAN response to a field in VASP, 4 runs (97 to 98 atoms): 672 to 1,378 s each on 16 vCPUs (AMD EPYC, Intel Xeon).", "r²SCAN+rVV10 force constants in VASP, 4 runs (97 to 98 atoms): 431 to 595 s each on 16 vCPUs (AMD EPYC, Intel Xeon).", "r²SCAN+rVV10 elastic constants in VASP, 6 runs (97 to 98 atoms): 663 to 1,103 s each on 16 vCPUs (AMD EPYC).", "HSE06 levels in VASP, 4 runs (97 to 98 atoms): 140 to 202 s each on 16 vCPUs (AMD EPYC).", "r²SCAN optical spectrum in VASP, 4 runs (97 to 98 atoms): 498 to 550 s each on 16 vCPUs (AMD EPYC)."]}